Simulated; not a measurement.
{"material": "amorphous Hf₄₅Al₃₃La₂₂ oxide", "family": "amorphous high-κ oxides", "design": {"base": "Hf", "second": "La", "second_percent": 22, "third": "Al", "third_percent": 33, "fourth": null, "fourth_percent": 0, "nitrogen": 0}, "nominal_atomic_percent": {"Al": 12.11, "Hf": 16.51, "La": 8.07, "O": 63.3}, "method": "The learned potential PET-MAD-S 1.6 cooled 6 melts of about 99 atoms (starting temperature 4000 to 4400 K) at 88 to 97 K/ps, with its pressure corrected to DFT's, to 45% of their starting temperature, and then to 300 K in a few ps. r²SCAN+rVV10 then relaxed each glass's atoms and volume at 0 K. Springs kept the hot anions from pairing. So fast a quench leaves more disorder than a real glass has, and the composition may really crystallise or unmix. VASP then calculated the cells in r²SCAN+rVV10 at one k-point, without spin. A cell counts as relaxed if no force is over 0.15 eV/Å. A learned potential proposes how the ions follow a strain or a field, and directions in which it slides are pinned. That can leave one cell's modulus a fifth too high. The moduli are Voigt's averages, an upper bound. Neighbours are counted within 1.32 times the cation's usual distance to its three nearest anions, and their means are over the cations. The mean bond length averages each kind of bond's median. The formation energy is from the elements' crystals and molecules, whose runs had their own cutoff and k-meshes, with no correction. The electrons' responses are plain r²SCAN's. The spectrum is of independent electrons on a finer mesh, with the empty bands raised by HSE06's shift. Tauc's line is fitted where α is 30,000 to 200,000 per cm, and no gap is given where it ends well below the cells' lowest transitions. The index is at 633 nm, from ε∞ in a finite field, with that spectrum's dispersion.", "check_against_measurements": {"summary": "Against measurements on dense films and bulk glasses of oxides and oxynitrides, this method's mean error, and its root-mean-square error in a change, were: density 1% low and 5% (45 cases); Young's modulus 18% low and 21% (29 cases); index 1% high and 3% (34 cases); dielectric constant κ 3% low and 37% (76 cases); Tauc gap 13% low and 23% (31 cases, and 1 with no value). Over amorphous materials of all sorts, they were 1% high and 2% for 50 bond lengths, and 1% high and 13% for 53 coordination numbers. No formation energy or thermal conductivity was compared.", "properties": {"density": {"bar": "met", "least_change_taken_as_resolved": "12%"}, "Young's modulus": {"bar": "missed, with an error in a change of 21% (23% among films), against a bar of 11% and 64% for predicting no change", "least_change_taken_as_resolved": "26%"}, "refractive index": {"bar": "missed, with an error in a change of 4.1% among films, against a bar of 3.5% and 19% for predicting no change", "least_change_taken_as_resolved": "7%"}, "dielectric constant κ": {"bar": "missed, with an error in a change of 37% (45% among films), against a bar of 15% and 90% for predicting no change", "least_change_taken_as_resolved": "57%"}, "Tauc gap": {"bar": "missed, with an error in a change of 23%, against a bar of 9% and 39% for predicting no change", "least_change_taken_as_resolved": "26%"}, "mean bond length": {"bar": "missed, with an error in a change of 2.7% among films, against a bar of 2% and 22% for predicting no change", "least_change_taken_as_resolved": "4%"}, "mean coordination number": {"bar": "missed, with an error in a change of 13% (15% among films), against a bar of 10% and 69% for predicting no change", "least_change_taken_as_resolved": "17%"}}}, "density_g_per_cm3": {"mean": 6.984, "standard_error": 0.042, "cells": 6}, "youngs_modulus_gpa": {"mean": 127.786, "standard_error": 3.762, "cells": 6}, "refractive_index": {"mean": 1.966, "standard_error": 0.005, "cells": 4}, "static_dielectric_constant": {"mean": 18.007, "standard_error": 0.428, "cells": 4}, "tauc_gap_ev": {"mean": 5.689, "standard_error": 0.04, "cells": 4}, "mean_coordination": {"mean": 5.899, "standard_error": 0.051, "cells": 6}, "mean_bond_length_angstrom": {"mean": 2.138, "standard_error": 0.004, "cells": 6}, "formation_energy_ev_per_atom": {"mean": -3.596, "standard_error": 0.004, "cells": 6}, "reuss_lower_bound_on_youngs_modulus_gpa": 118.514, "neighbours": {"Al": {"O": {"number": 4.458, "median_distance_angstrom": 1.797}}, "Hf": {"O": {"number": 6.163, "median_distance_angstrom": 2.1}}, "La": {"O": {"number": 7.521, "median_distance_angstrom": 2.506}}, "O": {"Al": {"number": 0.854, "median_distance_angstrom": 1.797}, "Hf": {"number": 1.606, "median_distance_angstrom": 2.1}, "La": {"number": 0.96, "median_distance_angstrom": 2.506}}}, "spectrum": {"note": "Near and below the gap it includes the defect states that so fast a quench leaves.", "photon_energy_ev": [4.7, 5.2, 5.7, 6.2, 6.7, 7.2, 7.7, 8.2, 8.7], "epsilon_2": [0.0, 0.005, 0.053, 0.329, 1.24, 2.567, 3.627, 4.187, 4.482]}, "notes_on_the_results": {"remarks": ["HSE06's highest filled and lowest empty levels at Γ, which may be a defect's, lie 5.09, 5.55, 5.17, 5.37 eV apart in the cells. It puts the six levels on each side of the gap 1.16 eV further apart, on average, than r²SCAN does.", "Tauc's line is fitted to the cells' mean r²SCAN spectrum of independent electrons, raised by that much, where α is 30,000 to 200,000 cm⁻¹. α first reaches 10,000 cm⁻¹ at 5.80 eV and 100,000 cm⁻¹ at 6.50 eV.", "The cells' own indices are 1.953, 1.973, 1.971, 1.968, and those cells' mean density is 6.988 g/cm³."]}, "run_times": ["melt and quench on the learned potential PET-MAD-S 1.6 (with VASP's single points, to correct its pressure), 6 runs (98 to 101 atoms): 5,549 to 7,943 s each on 4 vCPUs (AMD EPYC).", "r²SCAN+rVV10 relaxation in VASP, 6 runs (98 to 101 atoms): 425 to 857 s each on 16 vCPUs (AMD EPYC, Intel Xeon).", "r²SCAN response to a field in VASP, 4 runs (98 to 101 atoms): 1,602 to 2,113 s each on 16 vCPUs (AMD EPYC, Intel Xeon).", "r²SCAN+rVV10 force constants in VASP, 4 runs (98 to 101 atoms): 799 to 1,215 s each on 16 vCPUs (AMD EPYC, Intel Xeon).", "r²SCAN+rVV10 elastic constants in VASP, 6 runs (98 to 101 atoms): 1,181 to 2,181 s each on 16 vCPUs (AMD EPYC, Intel Xeon).", "HSE06 levels in VASP, 4 runs (98 to 101 atoms): 300 to 392 s each on 16 vCPUs (AMD EPYC).", "r²SCAN optical spectrum in VASP, 4 runs (98 to 101 atoms): 671 to 1,626 s each on 16 vCPUs (AMD EPYC, Intel Xeon)."]}